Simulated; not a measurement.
{"formula": "RbFeCrS3", "space_group": "P2_1/m", "property": "band gap", "method": {"name": "HSE06, without phonons or spin–orbit coupling", "program": "dft", "known_error": "In our tests on 44 magnetic insulators of 3d metals, HSE06 missed the measured gap, mostly an edge of absorption, by 0.7 eV on average, and was usually too wide."}, "notes": ["HSE06 can open a false gap in a magnetic chalcogenide, pnictide or intermetallic compound of V, Cr, Fe, Co or Ni that is really a metal, or make a real gap far too wide: in one of our tests three times the measured one.", "Coordinates of k are in the reciprocal axes of the conventional cell.", "The remaining notes are on the crystal's structure and ground state.", "r²SCAN can give a metal moments that are too large, or that the real one lacks, and can choose the wrong order.", "r²SCAN puts the magnetic metals Cr, Fe and Co too low in energy beside many of their compounds, so this crystal's energy above the hull may be too high."], "caution": "Some of these results are doubtful; see the notes after them.", "structure": {"cell": {"a": 8.509, "b": 3.643, "c": 9.359, "beta": 114.75}, "sites": [["Rb", "2e", 0.232, 0.25, 0.2474], ["Fe", "2e", 0.0828, 0.25, 0.6001], ["Cr", "2e", 0.6696, 0.25, 0.1468], ["S", "2e", 0.1347, 0.25, 0.8562], ["S", "2e", 0.5233, 0.25, 0.868], ["S", "2e", 0.771, 0.25, 0.4419]], "relaxed_in": "r²SCAN", "starting_structure": "a calculated one from the Alexandria database"}, "values": {"band_gap_eV": 0.99, "gap_type": "direct", "valence_top_at": "zone-boundary point k = (0, 0, 0.5)", "conduction_bottom_at": "zone-boundary point k = (0, 0, 0.5)", "least_direct_gap_eV": 0.99}, "ground_state": {"method": "r²SCAN", "program": "dft", "energy_above_hull_meV_per_atom": 14, "band_gap_eV": 0.0, "magnetic_order": "ferrimagnetic", "kind_of_order_is_decided_in_this_method": false}, "notes_on_the_results": {"notes": ["Both edges belong to the minority spin.", "HSE06's state is the lower of two that were found with the d or f orbitals filled differently, by 9 meV per atom.", "The structure was relaxed as a metal's, since r²SCAN leaves it no gap.", "The remaining notes are on the crystal's structure and ground state.", "The magnetic order is undecided, since the lowest states are too close to rank with confidence.", "The ground state's bands, in r²SCAN, touch or overlap only slightly, and that functional can close a real gap."]}, "run_times": {"this_property": ["HSE06 single point with band energies, 3 runs (12 atoms, 70 k-points, bands at 8 k-points, spin-polarised): 59 s to 4.3 min each on 16 vCPUs, summing to 6.6 min.", "PBEsol+U single point, 6 runs (12 atoms, 12 k-points, spin-polarised): 9 to 23 s each on 4 vCPUs (Intel Xeon), summing to 93 s.", "PBEsol+U search for the lowest filling of the orbitals (12 atoms, 12 k-points, spin-polarised, light settings): 2.5 min on 4 vCPUs (Intel Xeon).", "Together these used 2.0 vCPU-hours."]}}